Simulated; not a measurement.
{"formula": "Ba5Bi2P", "space_group": "C2/c", "property": "orbital make-up of the electronic states", "method": {"name": "r²SCAN+rVV10, with Löwdin's projections of the states", "program": "our DFT code", "known_error": "In our tests on 61 crystals, our DFT code and VASP agreed within 0.05 eV on a centre and 1 point on a share nine times in ten, but another choice of orbitals often changes a share by 10 to 60% of itself, and typically moves a centre by 0.1 eV, or by 0.3 for an early metal's d and 0.7 for a metal's p."}, "notes": ["Our DFT code projects the states on free atoms' orbitals, made orthogonal by Löwdin's method, and our own script averages over energy, so counts and shares are approximate.", "A shell's centre is the mean energy of the middle 80% of its filled states, over all its element's atoms, and its marks are the means around their 10% and 90% points. Its count includes its share of the bonds, so a formally empty shell has one too.", "Energies are from the Fermi level, and states are counted down to −17 eV. A shell may have gaps between its marks, so its centre is a mean and needn't be a level. Weight in a distant band can pull a mark far out, and the centre too.", "Densities of states are of both spins, and are converged to about 5%, except beside narrow peaks and in dips. Those at the Fermi level are averaged over about 0.1 eV, so beside a steep edge they take in its tail.", "The rest of the states lies in shells that aren't named, such as most elements' outer s, or in no orbital, as between the atoms. Most metals' empty p shells aren't projected on, so their neighbours' counts and shares take in part of that weight.", "The empty d shell of Ba is projected on for the shares, and not for the counts.", "The d shell of Ba is wide enough to take in part of the neighbours' states, so its weight at the Fermi level can be too high.", "These states are calculated without spin–orbit coupling, which would split Ba 5p and Bi 6p."], "caution": "Some of these results are doubtful; see the notes after them.", "values": {"filled_shells": {"Ba 5p": {"electrons_per_atom": 6.0, "centre_eV": -14.28, "lower_mark_eV": -14.6, "upper_mark_eV": -14.0}, "Bi 6s": {"electrons_per_atom": 1.8, "centre_eV": -10.28, "lower_mark_eV": -10.7, "upper_mark_eV": -10.2}, "Bi 6p": {"electrons_per_atom": 4.9, "centre_eV": -1.81, "lower_mark_eV": -2.5, "upper_mark_eV": -1.3}, "P 3p": {"electrons_per_atom": 5.0, "centre_eV": -1.63, "lower_mark_eV": -2.5, "upper_mark_eV": -1.1}}, "states_at_the_fermi_level_per_eV_per_atom": 0.082, "mean_states_per_eV_per_atom_in_ranges_from_the_fermi_level": {"−1.5 to 0 eV": 0.5, "−0.3 to 0 eV": 0.35, "0 to 0.3 eV": 0.089, "0 to 1.5 eV": 0.86}, "shares_at_the_fermi_level_percent": {"Ba 5d": 66, "Bi 6p": 10, "P 3p": 3, "Bi 6s": 1, "the rest": 20}, "states_at_the_fermi_level_per_eV_per_atom_of_its_element": {"Ba 5d": 0.087, "Bi 6s": 0.003, "Bi 6p": 0.032, "P 3p": 0.023}}, "structure": {"cell": {"a": 18.837, "b": 8.087, "c": 9.197, "beta": 93.84}, "sites": [["Ba", "4e", 0, 0.0796, 0.25], ["Ba", "8f", 0.0911, 0.3716, 0.9271], ["Ba", "8f", 0.2219, 0.0679, 0.307], ["Bi", "8f", 0.1026, 0.2121, 0.5676], ["P", "4c", 0.25, 0.25, 0]], "relaxed_in": "r²SCAN+rVV10", "starting_structure": "a calculated one from the Alexandria database"}, "ground_state": {"method": "r²SCAN+rVV10", "program": "our DFT code", "energy_above_hull_meV_per_atom": 58, "magnetic_order": "ferromagnetic", "kind_of_order_is_decided_in_this_method": false}, "notes_on_the_results": {"notes": ["Averaged over about 0.1 eV, the curve that gives the ranges' means has 0.290 at its own Fermi level, so the figures at the Fermi level depend much on how the states are smeared and sampled.", "Within 1.5 eV of the Fermi level the density of states, per eV and atom and averaged over about 0.1 eV, is highest (2.09) at the lower end of that range. Unaveraged, it is under 0.002, as in a gap or a very light band, from about −0.93 to −0.58 eV.", "The remaining notes are on the crystal's structure and ground state.", "The crystal lies 58 meV per atom above another structure of this formula, one built by analogy with a form of Ba₅Bi₂As, in space group Pnma.", "The magnetic order is undecided, since a rougher run with opposed spins, which are slight within the atomic spheres, ended near or below parallel spins and wasn't followed up. DFT often gives a metal weak moments that the real one lacks, so this one's may not be real.", "The ground state's bands, in r²SCAN+rVV10, touch or overlap only slightly, and that functional can close a real gap."]}, "run_times": {"this_property": ["Our DFT code, r²SCAN+rVV10 single point with density of states, 2 runs (16 atoms, 100 k-points, 567-point k-mesh for the density of states, spin-polarised): 4.1 to 7.8 min each on 16 vCPUs (AMD EPYC).", "Of these, the runs added for the analysis of the shells (methods run: r²SCAN+rVV10) used 2.1 vCPU-hours.", "Of these, the runs added for the analysis of the Fermi level (methods run: r²SCAN+rVV10) used 66 vCPU-minutes.", "A calculation may also rest on runs that weren't added for it."]}}